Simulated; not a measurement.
{"formula": "Ca2Au6Sn3", "space_group": "P-62m", "property": "relaxed structure and formation energy", "method": {"name": "r²SCAN", "program": "dft", "known_error": "On alloys and other crystals with few anions or none in our tests, it missed measured formation enthalpies by 0.05 eV per atom and volumes by 1.5% on average. Its competing phases and elements may have used any of our builds. Put on one zero, their energies agreed within 0.13 meV per atom in nine of ten, but about one magnetic run in fifty ended in another state."}, "notes": ["A learned potential took the relaxation's first steps, and DFT finished it. No distortion of lower symmetry was looked for, except any that an order of spins or orbitals brings, so the crystal may be unstable against one.", "The values with spin–orbit coupling rest on a further run, with no atom moved. All the others leave it out.", "The hull is built from a list of measured and predicted phases of these elements, in the same method. Most of those were relaxed by a learned potential and then loosely by DFT, which in a few left the potential's cell as it was.", "In our tests the cohesive energies of 22 transition metals missed by 0.4 eV per atom on average, and a compound carries its elements' errors in proportion.", "The states at the Fermi level are averaged over about 0.1 eV.", "A label such as Au1 counts that element's sites, in the structure's order.", "The formation energy is relative to fcc Ca, fcc Au and grey Sn.", "Our list of phases has no other structure of this formula, so none was compared.", "r²SCAN puts grey tin, the reference for Sn, about 0.1 eV per atom too far below white tin, the metal (against the real difference in Mehl et al., arXiv:2010.07168). So a metal's formation energy can be about 0.1 eV too high for each Sn atom, as our fit to measured intermetallics also finds, with a wide scatter. That changes its energy above the hull only where elemental Sn is a competing phase."], "values": {"formation_energy_eV_per_atom": -0.416, "energy_above_hull_meV_per_atom": 85, "cohesive_energy_eV_per_atom": 3.55, "band_gap_eV": 0.0, "states_at_fermi_level_per_eV_per_atom": 0.36, "unenhanced_sommerfeld_coefficient_mJ_per_K2_per_mol_of_atoms": 0.84, "density_g_per_cm3": 10.43, "volume_Å3_per_atom": 23.41, "magnetic_order": "none", "formation_energy_with_spin_orbit_eV_per_atom": -0.418, "band_gap_with_spin_orbit_eV": 0.0, "states_at_fermi_level_with_spin_orbit_per_eV_per_atom": 0.35, "dimensions_of_bonding": 3, "is_polar": false, "nearest_neighbours_Å": {"Au–Sn": 2.63, "Ca–Au": 3.32}, "neighbours": {"Ca": "9 Au (3 at 3.32 and 6 at 3.64 Å) and 6 Sn at 3.43 Å", "Au1": "2 Sn at 2.67 Å, 6 Au (2 at 2.81 and 4 at 3.15 Å) and 2 Ca at 3.32 Å", "Au2": "3 Sn (1 at 2.63 and 2 at 2.74 Å), 4 Au at 3.15 Å and 4 Ca at 3.64 Å", "Sn": "5 Au (1 at 2.63, 2 at 2.67 and 2 at 2.74 Å) and 4 Ca at 3.43 Å"}, "lowest_mixture_of_other_formulas": [{"formula": "Ca4Au10Sn3", "space_group": "Cmce", "share_of_atoms": 0.662, "formation_energy_eV_per_atom": -0.61, "structure_is_by_analogy": true}, {"formula": "AuSn", "space_group": "P6_3/mmc", "share_of_atoms": 0.26, "formation_energy_eV_per_atom": -0.13, "structure_is_from": "the Materials Project"}, {"formula": "CaAuSn", "space_group": "Pnma", "share_of_atoms": 0.078, "formation_energy_eV_per_atom": -0.802, "structure_is_from": "the Materials Project"}], "energy_above_that_mixture_meV_per_atom": 85}, "structure": {"cell": {"a": 8.019, "c": 4.625}, "sites": [["Ca", "2c", "1/3", "2/3", 0], ["Au", "3f", 0.2026, 0, 0], ["Au", "3g", 0.6976, 0, 0.5], ["Sn", "3g", 0.3699, 0, 0.5]], "relaxed_in": "r²SCAN", "before_relaxation": {"source": "a guess, made by putting other elements into a known structure and scaling its cell", "space_group": "P-62m", "cell": {"a": 8.077, "c": 4.735}, "sites": [["Ca", "2c", "1/3", "2/3", 0], ["Au", "3f", 0.2152, 0, 0], ["Au", "3g", 0.6864, 0, 0.5], ["Sn", "3g", 0.363, 0, 0.5]]}}, "notes_on_the_results": {"notes": ["No lower state came from starting with parallel spins."]}, "run_times": {"relaxation_and_ground_state": ["The learned potential PET-MAD, first guess at the structure, which DFT may not use (11 atoms): 14 s on 4 vCPUs (AMD EPYC).", "r²SCAN single point, 5 runs (11 atoms): from 13 s (200 k-points, light settings) to 41 s (200 k-points, spin-polarised, light settings) on 4 vCPUs, summing to 2.0 min.", "r²SCAN relaxation, 2 runs (11 atoms, 4 steps): 11 s (396 k-points) and 14 s (200 k-points) on 16 vCPUs (AMD EPYC).", "r²SCAN single point with band energies (11 atoms, 225 k-points, bands at 88 k-points): 18 s on 16 vCPUs (AMD EPYC).", "r²SCAN single point with density of states (11 atoms, 112 k-points, 896-point k-mesh for the density of states): 58 s on 4 vCPUs (Intel Xeon).", "r²SCAN+SOC single point with density of states (11 atoms, 112 k-points, 896-point k-mesh for the density of states): 40 s on 16 vCPUs (Intel Xeon).", "Together these used 35 vCPU-minutes."]}}